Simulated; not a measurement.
{"formula": "Li6FeBr6Cl2", "space_group": "I4/mmm", "property": "Bader charges", "method": {"name": "r²SCAN+U (U = 2.5 eV on Fe), with Bader's analysis of the density", "program": "our DFT code", "known_error": "In our tests on over 100 crystals, our DFT code's and VASP's mean charges of an element differed by 0.01 e in the median, and by about 0.3 e at most, in perchlorates, where our DFT code's match a calculation with all the electrons."}, "notes": ["A Bader charge is not an oxidation state: in a salt it's usually smaller, and in an alloy it also counts how the atoms share the space.", "Our own script averages the atoms' charges, and gives any maximum of the density on a bond between two like atoms of a non-metal or metalloid to those atoms.", "The remaining notes are on the crystal's structure and ground state.", "In our tests on five chlorides and bromides, the gap in r²SCAN with a U was up to 1.5 eV too narrow.", "r²SCAN+U can choose the wrong magnetic order, or give one to a crystal that really has none.", "With a U, an order of the d orbitals can distort a crystal far more than it really does."], "values": {"mean_charges_e": {"Li": 0.91, "Fe": 1.24, "Br": -0.81, "Cl": -0.93}, "mean_basin_volumes_Å3": {"Li": 3.9, "Fe": 11.7, "Br": 35.4, "Cl": 32.8}}, "structure": {"cell": {"a": 7.61, "c": 10.809}, "sites": [["Li", "4c", 0, 0.5, 0], ["Li", "8f", 0.25, 0.25, 0.25], ["Fe", "2a", 0, 0, 0], ["Br", "4e", 0, 0, 0.2456], ["Br", "8h", 0.2445, 0.2445, 0], ["Cl", "4d", 0, 0.5, 0.25]], "relaxed_in": "r²SCAN+U (U = 2.5 eV on Fe)", "starting_structure": "a calculated one, made by putting other elements into a structure from the Materials Project or the Crystallography Open Database and relaxing it with the learned potential PET-OMat"}, "ground_state": {"method": "r²SCAN+U", "program": "our DFT code", "energy_above_hull_meV_per_atom": 15, "magnetic_order": "antiferromagnetic"}, "notes_on_the_results": {"notes": ["The remaining notes are on the crystal's structure and ground state.", "The crystal's structure is within 0.1 Å of space group Fm-3m.", "The crystal's relaxation began in space group Fm-3m with 15 atoms in the primitive cell, and didn't keep that symmetry."]}, "run_times": {"this_property": ["Our DFT code, r²SCAN+U single point with Bader charges (30 atoms, 64 k-points, spin-polarised): 34 s on 16 vCPUs (Intel Xeon)."]}}